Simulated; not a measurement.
{"formula": "Sc2HfN2", "space_group": "R-3m", "property": "magnetic moments under pressure", "method": {"name": "r²SCAN, from cells of slightly less and more volume with the shape and atoms relaxed, at 0 K", "program": "dft", "known_error": "In our tests of r²SCAN on three strongly magnetic metals, the net moment's fall with pressure was within 12% of the measured one in two of them, but three times too small in YFe₂, and in 29 crystals whose d ln m/d ln V was 1 or more, another meta-GGA found no magnetic order in half, and typically differed by a factor of two in the rest."}, "notes": ["The values leave out spin–orbit coupling."], "caution": "The crystal's structure or ground state is in some doubt; see the notes after the results.", "values": {"log_moment_slope_with_log_volume": 0.16, "hydrostatic_bulk_modulus_GPa": 142}, "structure": {"cell": {"a": 3.211, "c": 23.782}, "sites": [["Sc", "6c", 0, 0, 0.2274], ["Hf", "3a", 0, 0, 0], ["N", "6c", 0, 0, 0.3877]], "relaxed_in": "r²SCAN", "starting_structure": "a calculated one from the Alexandria database"}, "ground_state": {"method": "r²SCAN", "program": "dft", "energy_above_hull_meV_per_atom": 81, "magnetic_order": "antiferromagnetic"}, "notes_on_the_results": {"notes": ["With 2% less and more volume (steps of 0.02 in ln V), and the shape and atoms relaxed, in the same magnetic order, the pressure changes by +2.99 and −2.70 GPa, which is a bulk modulus of 142 GPa. Each 1% of volume changes a by 0.29% and c by 0.42%.", "The integral of the spin density's size, which is 0.23 μB per atom, changes by −0.25% when squeezed and by +0.39% when stretched, so d ln m/d ln V is 0.16.", "The remaining notes are on the crystal's structure and ground state.", "Only some starts reach its moments, and DFT often gives such a metal moments that the real one lacks, so this one's may not be real."]}, "run_times": {"this_property": ["r²SCAN relaxation in a fixed cell, 5 runs (5 atoms, 1,350 k-points, spin-polarised): from 19 s (2 steps) to 41 s (4 steps) on 16 vCPUs (AMD EPYC), summing to 2.3 min."]}}